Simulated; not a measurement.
{"formula": "EuNpP2", "space_group": "R-3m", "property": "Mössbauer parameters", "of": {"nucleus": "151Eu"}, "method": {"name": "r²SCAN", "program": "dft", "known_error": "In our tests its isomer shifts missed 26 measured ones by 1.3 mm/s on average, of a range of 14."}, "notes": ["The parameters are for atoms at rest. Velocities are for the γ ray of 21.54 keV. The coupling is eQVzz, for the ground level's tabulated quadrupole moment Q of +903 mb (Stone, IAEA, INDC(NDS)-0833, 2021).", "The isomer shift is against EuF₃, from the density at the nucleus by a straight line that is fitted to the measured shifts of 26 sites. It spreads the shifts of Eu(II) about half as widely again as they are measured. For Eu(III) it has held only in oxides and a fluoride. Beside Cl and Br, r²SCAN left that ion partly divalent, and its shift 4 mm/s too low. We haven't compared this nucleus's calculated couplings with measured ones.", "Spin–orbit coupling is left out, which can move the gradients at and beside Eu and Np. In our tests it moved some heavy elements' by next to nothing, and Bi's in Bi₂Se₃ by over half.", "The gradients are those of the magnetic state, whose order, uneven filling of the orbitals or slight distortion can give a site a gradient or an asymmetry that the structure's symmetry forbids.", "In a metal, Eu that is really trivalent or of intermediate valence can come out too nearly divalent, with a shift that is several mm/s too low.", "The remaining notes are on the crystal's structure and ground state.", "r²SCAN puts Eu's filled 4f levels too high, which narrows the gap of a compound of divalent Eu or closes it, and its volume can be 5% too small.", "A partly filled 5f shell has several states in r²SCAN, and a calculation can end in one that is up to 0.1 eV per atom above the lowest, with another gap and another ranking of the magnetic orders. In our tests, r²SCAN's volumes for metals with moments on uranium, plutonium or americium ran from 6% too small to 15% too large.", "The ground state's moments on neptunium are the spins alone, without the orbital moments that spin–orbit coupling brings. The real moments on neptunium, and their order, may be quite different, and in many such metals they vanish.", "DFT can miss strong correlation in the 5f bands of neptunium, so the real states at the Fermi level may be quite different.", "r²SCAN can give a metal moments that are too large, or that the real one lacks, and can choose the wrong order."], "values": {"sites": {"Eu": {"isomer_shift_mm_per_s": -6.6, "quadrupole_coupling_mm_per_s": -2.63, "Vzz_1e21_V_per_m2": -2.1, "asymmetry": 0, "Vzz_axis": "along c"}}}, "structure": {"cell": {"a": 4.094, "c": 20.455}, "sites": [["Eu", "3a", 0, 0, 0], ["Np", "3b", 0, 0, 0.5], ["P", "6c", 0, 0, 0.2442]], "relaxed_in": "r²SCAN", "starting_structure": "a guess, made by putting other elements into another crystal's structure, and relaxing or resizing it with learned potentials"}, "ground_state": {"method": "r²SCAN", "program": "dft", "energy_above_hull_meV_per_atom": 0, "magnetic_order": "ferromagnetic"}, "notes_on_the_results": {"notes": ["No hyperfine field is given, since in our tests at Eu and Gd its contact part was 3 to 8 times the whole measured field."]}, "run_times": {"this_property": ["r²SCAN single point with electric field gradients, 2 runs (4 atoms, spin-polarised): 93 s (4,000 k-points) and 6.6 min (10,976 k-points) on 16 vCPUs (Intel Xeon)."]}}